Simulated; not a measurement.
{"formula": "Sc2O", "space_group": "I4_1/amd", "property": "relaxed structure and formation energy", "method": {"name": "r²SCAN", "program": "dft", "known_error": "On oxides and halides in our tests, it missed measured formation enthalpies by 0.07 eV per atom and volumes by 1% on average. Its competing phases and elements may have used any of our builds. Put on one zero, their energies agreed within 0.13 meV per atom in nine of ten, but about one magnetic run in fifty ended in another state."}, "notes": ["A learned potential took the relaxation's first steps, and DFT finished it. No distortion of lower symmetry was looked for, except any that an order of spins or orbitals brings, so the crystal may be unstable against one.", "The hull is built from a list of measured and predicted phases of these elements, in the same method. Most of those were relaxed by a learned potential and then loosely by DFT, which in a few left the potential's cell as it was.", "In our tests the cohesive energies of 22 transition metals missed by 0.4 eV per atom on average, and a compound carries its elements' errors in proportion.", "The states at the Fermi level are averaged over about 0.1 eV.", "The formation energy is relative to hcp Sc (ferromagnetic in r²SCAN, unlike the real metal; the moments lower that metal by about 40 meV per Sc atom) and O₂ molecules.", "Our list of phases has no other structure of this formula, so none was compared."], "values": {"formation_energy_eV_per_atom": -2.143, "energy_above_hull_meV_per_atom": 0, "cohesive_energy_eV_per_atom": 5.77, "band_gap_eV": 0.0, "states_at_fermi_level_per_eV_per_atom": 0.5, "unenhanced_sommerfeld_coefficient_mJ_per_K2_per_mol_of_atoms": 1.19, "density_g_per_cm3": 3.78, "volume_Å3_per_atom": 15.51, "magnetic_order": "none", "dimensions_of_bonding": 3, "is_polar": false, "nearest_neighbours_Å": {"Sc–O": 2.19}, "neighbours": {"Sc": "3 O (2 at 2.19 and 1 at 2.26 Å) and 12 Sc at 3.02 to 3.54 Å", "O": "6 Sc (4 at 2.19 and 2 at 2.26 Å) [OSc₆ octahedron, angles 85 to 95°]"}, "lowest_mixture_of_other_formulas": [{"formula": "Sc2O3", "space_group": "Ia-3", "share_of_atoms": 0.556, "formation_energy_eV_per_atom": -3.857, "structure_is_from": "the Materials Project"}, {"formula": "Sc", "share_of_atoms": 0.444}], "energy_above_that_mixture_meV_per_atom": 0}, "structure": {"origin_choice": 2, "cell": {"a": 4.369, "c": 9.75}, "sites": [["Sc", "8e", 0, 0.25, 0.1073], ["O", "4a", 0, 0.75, 0.125]], "relaxed_in": "r²SCAN", "before_relaxation": {"source": "a calculated one, made by putting other elements into a structure from the Materials Project or the Crystallography Open Database and relaxing it with the learned potential PET-OMat", "space_group": "I4_1/amd", "origin_choice": 2, "cell": {"a": 4.394, "c": 9.752}, "sites": [["Sc", "8e", 0, 0.25, 0.1065], ["O", "4a", 0, 0.75, 0.125]]}}, "notes_on_the_results": {"notes": ["Through its 3 O, Sc shares edges with 2 Sc, and corners with 11 Sc (Sc–O–Sc 90 to 180°).", "The relaxed crystal is itself among the listed phases, one from OQMD.", "No lower state came from starting with parallel or opposed spins."]}, "run_times": {"relaxation_and_ground_state": ["r²SCAN single point, 13 runs: from 5 s (6 atoms, 400 k-points, light settings) to 21 s (6 atoms, 972 k-points) on 4 vCPUs, summing to 2.4 min.", "r²SCAN single point (12 atoms, 216 k-points, spin-polarised, light settings): 9 s on 16 vCPUs (AMD EPYC).", "r²SCAN relaxation (6 atoms, 400 k-points, 5 steps): 6 s on 4 vCPUs (AMD EPYC).", "r²SCAN single point with band energies (6 atoms, 512 k-points, bands at 210 k-points): 8 s on 4 vCPUs (AMD EPYC).", "Together these used 13 vCPU-minutes."]}}